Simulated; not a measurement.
{"formula": "Ba2Sn", "space_group": "Pnma", "property": "point defect", "of": {"defect": "K on Ba's site", "site": ["Ba", "4c", 0.0202, 0.25, 0.178]}, "method": {"name": "HSE06 supercell at one k-point, with the atoms held where r²SCAN left them after a search in PBEsol, and corrected for its size", "program": "VASP 6.6.1, with our DFT code for the band gap and the permittivities, and pydefect 0.10.1 for the correction"}, "notes": ["Only the nearest neighbours are listed, so longer bonds may be left out.", "A shallow level's depth isn't the hybrid's own, since the model takes its mass and permittivity from the study in r²SCAN."], "caution": "Some of these results are doubtful; see the notes after them.", "structure": {"cell": {"a": 8.816, "b": 5.672, "c": 10.656}, "sites": [["Ba", "4c", 0.0202, 0.25, 0.178], ["Ba", "4c", 0.1533, 0.25, 0.5795], ["Sn", "4c", 0.2491, 0.25, 0.8975]], "relaxed_in": "r²SCAN", "starting_structure": "a calculated one from the Materials Project"}, "values": {"host_band_gap_eV": 0.36, "stable_charges": [0, -1], "transition_levels": [{"charges": "0/-1", "above_valence_band_eV": 0.0, "below_conduction_band_eV": 0.36, "kind": "shallow acceptor"}]}, "ground_state": {"method": "r²SCAN", "program": "our DFT code", "energy_above_hull_meV_per_atom": 0, "magnetic_order": "none"}, "notes_on_the_results": {"notes": ["Charges from +1 to −1 were calculated, in a supercell of 48 atoms whose images lie 13.8 Å apart. There, at one mean-value k-point, away from Γ, VASP relaxed nine defect structures with PBEsol, and then, with r²SCAN, the best at each charge that the defect held. A relaxation stops, often at its first step in the second functional, once it is predicted to gain under 4 meV more in the first or 8 meV in the second, and that gain is counted. One that runs out of steps may have up to 50 meV left. The size correction (after Kumagai and Oba) uses a static permittivity of 23 to 30 by axis, from our DFT code's perturbation theory with r²SCAN. That functional gives this crystal a direct gap of only 0.25 eV, so the permittivity is a rough one, from a coarse k-mesh that avoids the points of high symmetry. Of two sites it is on the one that is lowest at a charge of −1, by 0.09 eV in PBEsol. Its other charges were started only there, and on another site its levels may differ.", "VASP then ran HSE06 on two of the defect's structures and on the perfect cell, with the atoms held. Those are the states that were stable in r²SCAN or might become so, and the hybrid hasn't tested any other charge. The valence-band top is the perfect cell's highest level, moved by r²SCAN's step from its k-point to the true top, and the gap of 0.4 eV is HSE06's by our DFT code. These values leave out spin–orbit coupling, which hardly changes the ground state's gap.", "As the Fermi level rises through the gap, the defect's charge goes from 0 to −1. (0/−1) is shallow: no deeper state of its hole was found, and a hydrogen-like model with a calculated band mass of 0.33 free-electron masses binds it by under 0.01 eV. No positive state was found to be stable in the gap.", "Counting from the valence-band top, the study from r²SCAN's energies, in the same gap, has (0/−1) shallow, under 0.01 eV from the valence-band top by a hydrogen-like model.", "At a charge of −1, it has 5 Sn at 3.72 to 4.34 Å and 6 Ba at 4.05 to 4.45 Å, where Ba had 5 Sn at 3.61 to 4.20 Å and 6 Ba at 4.13 to 4.44 Å.", "In HSE06 some of the charge is in a band at a charge of 0, so that state is left out.", "These further numbers aren't settled. A state at a charge of 0 isn't counted, since some of the charge is in a band. If it is counted, then by HSE06's own states, at 0 and −1, (0/−1) lies 0.15 eV inside the valence band. The energy of so spread a hole depends on the cell. At its one k-point, the perfect crystal's highest filled level lies 0.30 eV below the valence-band top, and the hole gains up to 0.06 eV by exchange with itself.", "The remaining notes are on the crystal's structure and ground state.", "In r²SCAN, a gap as narrow as this crystal's is often half the real one, or less."], "on_the_method": {"known_error": "Only two deep acceptors' levels were checked, which were 0.06 and 0.13 eV deeper than measured."}}, "run_times": {"this_property": ["Our DFT code, r²SCAN single point, 2 runs (12 atoms): 11 s (24 k-points) and 22 s (90 k-points) on 4 vCPUs (AMD EPYC).", "Our DFT code, HSE06 single point with band energies, 2 runs (12 atoms, 45 k-points): 2.4 min (bands at 3 k-points) and 3.1 min (bands at 7 k-points) on 32 vCPUs (AMD EPYC).", "Our DFT code, r²SCAN single point with band energies (12 atoms, 54 k-points, bands at 4 k-points): 16 s on 4 vCPUs (AMD EPYC).", "Our DFT code, r²SCAN DFPT permittivity and Born charges with their ground state (12 atoms, 16 k-points): 3.3 min on 16 vCPUs (AMD EPYC).", "Our DFT code, r²SCAN DFPT Γ-point phonons with their ground state (12 atoms, 16 k-points): 5.2 min on 16 vCPUs (AMD EPYC).", "pydefect, finite-size charge corrections, 9 runs: 2 to 3 s each on 4 vCPUs (Intel Xeon), summing to 19 s.", "Its runs, timed or not, include those on the perfect crystal, and the semilocal search for the defect's structures."]}}